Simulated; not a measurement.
{"formula": "PdPt3Si4", "space_group": "Pm", "property": "optical response and colour of a metal", "method": {"name": "r²SCAN", "program": "dft", "known_error": "In our tests on 21 metals, its reflectance near 633 nm missed the measured one by 4 percentage points in the median, but by 19 to 28 in copper, TiN and AuAl₂, and in an earlier test by 38 in VN."}, "notes": ["The spectrum is that of independent particles, without local fields or spin–orbit coupling. The free electrons' damping isn't calculated, but taken as 0.1 eV. The transitions between bands are smeared by 0.1 eV, and their lifetimes, which would smooth peaks and dips, are left out.", "A reflectance is a flat surface's at normal incidence, and the colour is that of its mirror reflection in daylight. They and ε are means over polarisations. The film is free-standing and has that mean ε, and the sunlight is AM1.5G. The sphere is far smaller than the wavelength, and a value for a range is a mean over photon energy.", "The lowest plasmon is taken as the first energy at which ε₁ rises through zero with an ε₂ under 2, or under 5 if that zero is sharp. The strongest peak of energy loss can lie far higher. Over 8 eV ε₁ often grazes zero, so the plasmon can be many eV wide, and another zero could have counted. Its energy hasn't been tested against measurement."], "values": {"unscreened_plasma_energy_of_free_electrons_eV": 4.81, "least_unscreened_plasma_energy_over_polarisations_eV": 4.26, "polarisation_of_plasmon_and_onset": "in the direction in which the crystal conducts best", "lowest_plasmon_eV": 20.23, "interband_onset_eV": null, "reflectance_percent": {"450 nm": 46, "550 nm": 42, "633 nm": 42, "650 nm": 42}, "permittivity_at_633_nm": {"ε1": 7.8, "ε2": 14}, "interband_ε2": {"0.5 eV": 34, "0.75 eV": 17, "1 eV": 14, "1.25 eV": 12, "1.5 eV": 11, "2 eV": 13, "3 eV": 17, "5 eV": 11}, "colour_CIELAB": {"L*": 71, "a*": 1, "b*": -4, "C*": 4}, "sunlight_absorbed_by_an_opaque_piece_percent": 50, "daylight_through_a_10_nm_film_percent": 30, "width_of_hyperbolic_range_eV": 0.0, "absorption_of_a_small_sphere_in_water_um2_per_um3": {"400 to 700 nm": 11, "700 to 1350 nm": 8.7}, "mean_interband_ε2_from_800_to_2500_nm": 16}, "structure": {"cell": {"a": 5.596, "b": 3.58, "c": 5.991, "beta": 89.94}, "sites": [["Pd", "1a", 0, 0, 0], ["Pt", "1a", 0.5002, 0, 0.1085], ["Pt", "1b", 0.494, 0.5, 0.4984], ["Pt", "1b", 0.9927, 0.5, 0.6158], ["Si", "1a", 0.3171, 0, 0.724], ["Si", "1a", 0.8183, 0, 0.3866], ["Si", "1b", 0.1781, 0.5, 0.2259], ["Si", "1b", 0.6722, 0.5, 0.8857]], "relaxed_in": "r²SCAN", "starting_structure": "a guess, made by putting other elements into another crystal's structure, and relaxing or resizing it with learned potentials"}, "ground_state": {"method": "r²SCAN", "program": "dft", "energy_above_hull_meV_per_atom": 0, "magnetic_order": "none"}, "notes_on_the_results": {"notes": ["The free electrons' plasma energy is 4.81 eV (5.2 along a, 4.9 along b and 4.3 along c). The plasmon is given for light polarised in the direction in which the crystal conducts best. That polarisation's ε₁ first rises through zero at 1.32 eV, but with an ε₂ of 8.7 that is too damped to count as a plasmon. The lowest zero that is sharp, or has little loss, is the plasmon at 20.23 eV.", "Up to 8 eV, the mean ε₂ of the transitions between bands has a local peak of 18 at 2.8 eV. For light polarised in the direction in which the crystal conducts best, the ε₂ of the transitions between bands is already over 1 at 0.3 eV, the lowest energy that is looked at, so no onset is given. A clear window, in which it stays under 1 just above the plasmon, is looked for only where the plasmon lies under 5 eV.", "At 633 nm, depending on the polarisation, the reflectance runs from 41 to 43%, a contrast of 3 points by the unrounded values.", "Between 0.5 and 5 eV, a small sphere of it in water absorbs with its most prominent peak at 1.30 eV, where its cross-section for each volume is 11 μm² per μm³ and ε is −0.48 + 8.8i for the polarisation that absorbs most. By 5 eV that cross-section has risen further, to 43. The sphere's plasmon needs ε₁ near −3.5 and a small ε₂.", "From 5.07 eV to 7.20 eV, ε₁ is negative for one polarisation and positive for another, and that is the widest of several such stretches. But to count as hyperbolic it has to be larger in size than ε₂ in both, and no such range is 0.05 eV wide. Within that stretch it comes nearest at 5.85 eV, where ε is −1.2 + 10i at 5° from c and 0.89 + 7.4i along b."]}, "run_times": {"this_property": ["r²SCAN single point with independent-particle optics (8 atoms, 480 k-points, 240-point k-mesh for the optics, 103 bands, k·p interpolation between the k-points): 2.0 min on 4 vCPUs (AMD EPYC)."]}}